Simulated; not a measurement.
{"formula": "Y3Mg3Cu2Ga", "space_group": "P-62m", "property": "optical response and colour of a metal", "method": {"name": "r²SCAN", "program": "dft", "known_error": "In our tests on 21 metals, its reflectance near 633 nm missed the measured one by 4 percentage points in the median, but by 19 to 28 in copper, TiN and AuAl₂, and in an earlier test by 38 in VN."}, "notes": ["The spectrum is that of independent particles, without local fields or spin–orbit coupling. The free electrons' damping isn't calculated, but taken as 0.1 eV. The transitions between bands are smeared by 0.1 eV, and their lifetimes, which would smooth peaks and dips, are left out.", "A reflectance is a flat surface's at normal incidence, and the colour is that of its mirror reflection in daylight. They and ε are means over polarisations. The film is free-standing and has that mean ε, and the sunlight is AM1.5G. The sphere is far smaller than the wavelength, and a value for a range is a mean over photon energy.", "r²SCAN puts the filled d bands of Cu too high, so any transitions from them begin too low, in a true metal by some tenths of an eV.", "The lowest plasmon is taken as the first energy at which ε₁ rises through zero with an ε₂ under 2, or under 5 if that zero is sharp. The strongest peak of energy loss can lie far higher. Over 8 eV ε₁ often grazes zero, so the plasmon can be many eV wide, and another zero could have counted. Its energy hasn't been tested against measurement."], "structure": {"cell": {"a": 7.451, "c": 4.095}, "sites": [["Y", "3f", 0.4166, 0, 0], ["Mg", "3g", 0.7533, 0, 0.5], ["Cu", "2d", "1/3", "2/3", 0.5], ["Ga", "1a", 0, 0, 0]], "relaxed_in": "r²SCAN", "starting_structure": "a calculated one from the Open Quantum Materials Database"}, "values": {"unscreened_plasma_energy_of_free_electrons_eV": 3.5, "least_unscreened_plasma_energy_over_polarisations_eV": 2.66, "polarisation_of_plasmon_and_onset": "along c", "lowest_plasmon_eV": 12.49, "interband_onset_eV": null, "reflectance_percent": {"450 nm": 60, "550 nm": 62, "633 nm": 60, "650 nm": 60}, "permittivity_at_633_nm": {"ε1": -6.3, "ε2": 20}, "interband_ε2": {"0.5 eV": 73, "0.75 eV": 41, "1 eV": 31, "1.25 eV": 29, "1.5 eV": 23, "2 eV": 20, "3 eV": 8.6, "5 eV": 6.1}, "plasmonic_quality_−ε1/ε2_at_633_nm": 0.31, "colour_CIELAB": {"L*": 83, "a*": -2, "b*": 2, "C*": 2}, "sunlight_absorbed_by_an_opaque_piece_percent": 37, "daylight_through_a_10_nm_film_percent": 25, "width_of_hyperbolic_range_eV": 0.0, "absorption_of_a_small_sphere_in_water_um2_per_um3": {"400 to 700 nm": 21, "700 to 1350 nm": 5.5}, "mean_interband_ε2_from_800_to_2500_nm": 36}, "ground_state": {"method": "r²SCAN", "program": "dft", "energy_above_hull_meV_per_atom": 61, "magnetic_order": "none"}, "notes_on_the_results": {"notes": ["The free electrons' plasma energy is 3.50 eV (2.7 across c and 4.8 along c). The plasmon is given for light polarised along c, where the crystal conducts best. That polarisation's ε₁ first rises through zero at 4.40 eV, but with an ε₂ of 5.1 that is too damped to count as a plasmon. The lowest zero that is sharp, or has little loss, is the plasmon at 12.49 eV.", "Up to 8 eV, the mean ε₂ of the transitions between bands has a local peak of 6.8 at 4.6 eV. For light polarised along c, the ε₂ of the transitions between bands is already over 1 at 0.3 eV, the lowest energy that is looked at, so no onset is given. A clear window, in which it stays under 1 just above the plasmon, is looked for only where the plasmon lies under 5 eV.", "At 633 nm, by axis, ε is −7.7 + 24i across c and −3.6 + 13i along c. Depending on the polarisation, it reflects 63% across c and 53% along c, a contrast of 10 points.", "Between 0.5 and 5 eV, a small sphere of it in water absorbs with its most prominent peak at 3.56 eV, where its cross-section for each volume is 75 μm² per μm³ and ε is −2.9 + 4.6i. The sphere's plasmon needs ε₁ near −3.5 and a small ε₂.", "From 4.41 eV to 4.59 eV, ε₁ is negative for one polarisation and positive for another. But to count as hyperbolic it has to be larger in size than ε₂ in both, and no such range is 0.05 eV wide. Within that stretch it comes nearest at 4.49 eV, where ε is −0.59 + 6.4i across c and 0.53 + 6.0i along c."]}, "run_times": {"this_property": ["r²SCAN single point with independent-particle optics (9 atoms, 396 k-points, 130 bands, k·p interpolation between the k-points): 92 s on 4 vCPUs (AMD EPYC)."]}}